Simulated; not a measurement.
{"formula": "BaAu(HF2)F4", "space_group": "P-1", "property": "orbital make-up of the electronic states", "method": {"name": "r²SCAN, with Löwdin's projections of the states", "program": "our DFT code", "known_error": "In our tests on 61 crystals, our DFT code and VASP agreed within 0.05 eV on a centre and 1 point on a share nine times in ten, but another choice of orbitals often changes a share by 10 to 60% of itself, and typically moves a centre by 0.1 eV, or by 0.3 for an early metal's d and 0.7 for a metal's p."}, "notes": ["Our DFT code projects the states on free atoms' orbitals, made orthogonal by Löwdin's method, and our own script averages over energy, so counts and shares are approximate.", "A shell's centre is the mean energy of the middle 80% of its filled states, over all its element's atoms, and its marks are the means around their 10% and 90% points. Its count includes its share of the bonds, so a formally empty shell has one too.", "What a shell has below the lowest energy that is counted, as in the 2s bands of N, O and F, is left out, so its count can be short.", "Energies are from the valence-band top, and states are counted down to −12 eV, or −17 for Ba 5p. A shell may have gaps between its marks, so its centre is a mean and needn't be a level. Weight in a distant band can pull a mark far out, and the centre too.", "The shares of the highest filled and the lowest empty state are means over any states that are degenerate with them. Those within 0.3 eV can differ, since a flatter band nearby can outweigh that state.", "The rest of the states lies in shells that aren't named, such as most elements' outer s, or in no orbital, as between the atoms. Most metals' empty p shells aren't projected on, so their neighbours' counts and shares take in part of that weight.", "The empty d shell of Ba is projected on for the shares, and not for the counts.", "The d shell of Ba is wide enough to take in part of the neighbours' states, so its weight in the filled states can be too high.", "These states are calculated without spin–orbit coupling, which would split Au 5d and Ba 5p.", "The remaining notes are on the crystal's structure and ground state.", "In our tests on compounds of Rh, Ir, Pd, Pt or Au with oxygen or a halogen, the gap in r²SCAN was typically 30 to 50% narrower than HSE06's, which may itself be too wide.", "With spin–orbit coupling a gap in r²SCAN is usually too narrow, so it needn't be nearer the real one than the gap without."], "structure": {"cell": {"a": 4.615, "b": 5.029, "c": 6.28, "alpha": 97.32, "beta": 110.77, "gamma": 90.72}, "sites": [["Ba", "1a", 0, 0, 0], ["Au", "1h", 0.5, 0.5, 0.5], ["H", "1e", 0.5, 0.5, 0], ["F", "2i", 0.144, 0.581, 0.2452], ["F", "2i", 0.2619, 0.1694, 0.469], ["F", "2i", 0.4835, 0.717, 0.9643]], "relaxed_in": "r²SCAN", "starting_structure": "a calculated one from the Alexandria database"}, "values": {"filled_shells": {"Ba 5p": {"electrons_per_atom": 6.0, "centre_eV": -9.18, "lower_mark_eV": -9.3, "upper_mark_eV": -7.9}, "Au 5d": {"electrons_per_atom": 8.6, "centre_eV": -2.57, "lower_mark_eV": -5.6, "upper_mark_eV": -0.2}, "H 1s": {"electrons_per_atom": 0.3, "centre_eV": -5.76, "lower_mark_eV": -6.1, "upper_mark_eV": -5.6}, "F 2p": {"electrons_per_atom": 5.6, "centre_eV": -2.41, "lower_mark_eV": -5.2, "upper_mark_eV": -0.7}}, "shares_within_0.3_eV_of_the_valence_band_top_percent": {"F 2p": 56, "Au 5d": 42, "Ba 5d": 1, "the rest": 1}, "shares_within_0.3_eV_of_the_conduction_band_bottom_percent": {"Au 5d": 49, "F 2p": 46, "Ba 5d": 1, "the rest": 4}, "shares_of_the_highest_filled_state_percent": {"F 2p": 61, "Au 5d": 37, "the rest": 1}, "shares_of_the_lowest_empty_state_percent": {"Au 5d": 49, "F 2p": 43, "Ba 5d": 3, "the rest": 5}}, "ground_state": {"method": "r²SCAN", "program": "our DFT code", "energy_above_hull_meV_per_atom": 11, "magnetic_order": "none"}, "notes_on_the_results": {"notes": ["The highest energy at which Ba 5p holds most of the states is −9.01 eV, and the next band begins 2.75 eV above that."]}, "run_times": {"this_property": ["Our DFT code, r²SCAN single point with density of states, 2 runs (9 atoms, 150 k-points, 1,430-point k-mesh for the density of states): 32 s each on 16 vCPUs (Intel Xeon).", "Of these, the runs added for the analysis of the shells (methods run: r²SCAN) used 8.5 vCPU-minutes.", "Of these, the runs added for the analysis of the band edges (methods run: r²SCAN) used 8.5 vCPU-minutes.", "A calculation may also rest on runs that weren't added for it."]}}